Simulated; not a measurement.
{"formula": "Mo6Fe6C", "space_group": "Fd-3m", "property": "Bader charges", "method": {"name": "r²SCAN, with Bader's analysis of the density", "program": "our DFT code", "known_error": "In our tests on over 100 crystals, our DFT code's and VASP's mean charges of an element differed by 0.01 e in the median, and by about 0.3 e at most, in perchlorates, where our DFT code's match a calculation with all the electrons."}, "notes": ["Sites are numbered by element in the order of the structure's list, and are given only where an element's atoms differ by 0.05 e or more.", "A Bader charge is not an oxidation state: in a salt it's usually smaller, and in an alloy it also counts how the atoms share the space.", "Our own script averages the atoms' charges, and gives any maximum of the density on a bond between two like atoms of a non-metal or metalloid to those atoms.", "Electrons between the atoms, as in an electride, count as an atom's unless the density has a maximum there.", "The remaining notes are on the crystal's structure and ground state.", "r²SCAN puts the magnetic metals Cr, Fe and Co too low in energy beside many of their compounds, so one that has been made can seem unstable, most of all where that element is among its competing phases.", "r²SCAN can give a metal moments that are too large, or that the real one lacks, and can choose the wrong order."], "values": {"mean_charges_e": {"Mo": 0.44, "Fe": -0.18, "C": -1.58}, "charges_of_unlike_sites_e": {"Fe1": -0.25, "Fe2": -0.14}, "mean_basin_volumes_Å3": {"Mo": 14.9, "Fe": 11.4, "C": 9.6}}, "structure": {"origin_choice": 2, "cell": {"a": 11.03}, "sites": [["Mo", "48f", 0.4312, 0.125, 0.125], ["Fe", "16c", 0, 0, 0], ["Fe", "32e", 0.2071, 0.2071, 0.2071], ["C", "8b", 0.375, 0.375, 0.375]], "relaxed_in": "r²SCAN", "starting_structure": "a guess, made by putting other elements into another crystal's structure, and relaxing or resizing it with learned potentials"}, "ground_state": {"method": "r²SCAN", "program": "our DFT code", "energy_above_hull_meV_per_atom": 68, "magnetic_order": "ferromagnetic"}, "run_times": {"this_property": ["Our DFT code, r²SCAN single point with Bader charges (26 atoms, 7×7×7 k-mesh, spin-polarised): 84 s on 16 vCPUs (Intel Xeon)."]}}